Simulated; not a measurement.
{"material": "amorphous SiO₂/largely crystalline HfO₂ with an oxide layer of 75% B and 25% Zr", "family": "dipole layers between amorphous silica and largely crystalline hafnia", "design": {"dopant": "B", "codopant": "Zr", "share": 25}, "added_cations_1e14_per_cm2": {"B": 5.44, "Zr": 1.81}, "method": "Learned potentials made this structure. NEP89 quenched the two films, and PET-MAD relaxed them, and then, with every mass set to 25 u, melted the middle of the stack at 5000 K, held it at 3200 K for 4.5 ps, cooled it to 1400 K in 9 ps and then to 100 K, and relaxed it. r²SCAN in our DFT code at 500 eV (PAW, Γ point, dipole correction) then relaxed it for up to 12 steps, towards 0.12 eV/Å. Atoms tagged 0 stayed where the potentials put them, and those tagged 2 moved as one body. The undoped stacks' and crystalline oxides' values were calculated beforehand in our DFT code, with the same PAW files. A threshold shift is the vacuum step of a blank, which is the same stack with a layer of HfO₂, less this stack's.", "check_against_measurements": {"summary": "This method missed its check against measured shifts twice. At first, against the stack with no layer, only three of La, Al, Y, Mg and Sc had the right sign, where four were asked. The blank was brought in after that, and Ti, Ta, Sr and three lanthanides were tried, the last with Y standing in for them in the melt. Differences between layers were then 0.32 V off (root mean square), where 0.25 was allowed and predicting no change gives 0.44. Against the blank, ten of the 11 shifts were too negative, and two of the three measured as positive weren't reproduced. The most negative shift was about twice the largest reported for it, and for the four new elements with negative measured shifts, differences were no better than predicting none. So the check supports a large change's direction, and not its size. Most measured doses are unknown, and two values are inferred from abstracts. The other elements, and the gap, thickness and energy, are unchecked.", "properties": {"threshold shift": {"bar": "missed, with differences between layers 0.32 V off, where 0.25 was allowed and predicting no change gives 0.44, and two of three measured positive shifts not reproduced", "least_change_taken_as_resolved": "0.75 V"}}}, "limits": "There is no silicon channel, gate metal or fixed charge, and the layer was put at the interface by hand. The potentials have no explicit long-range electrostatics. PET-MAD's energies favour large dipoles more than r²SCAN's do, so it probably exaggerates differences between layers. The slab's free faces can set its gap. The melt's height is fixed by an assumed volume for each oxide, which the added thickness mostly repeats.", "zero_of_the_shifts": "The blank only adds HfO₂ to HfO₂, which should shift nothing, yet its vacuum step lies 0.26 ± 0.05 V from that of the stack with no layer, for an unknown cause. So the zero of these shifts is unsure by about that much, and those from the blank were mostly more negative than the measured ones. This layer's mean shift is negative from the blank and positive from the stack with no layer, so the calculation doesn't show which way it moves a threshold.", "cells": 126, "threshold_shift_V": {"mean": -0.006, "standard_error": 0.083}, "added_thickness_angstrom": {"mean": 2.335, "standard_error": 0.023}, "slab_gap_r2SCAN_plus_HSE06_opening_eV": {"mean": 5.063, "standard_error": 0.064}, "energy_per_cation_from_crystalline_oxide_eV": {"mean": 0.162, "standard_error": 0.03}, "single_cells_shifts_V": [0.46, 0.01, 0.21, -0.08, 0.18, 0.08, 0.6, -2.05, 0.26, 0.38, -2.73, 0.22, -1.46, 0.18, 1.01, 0.17, -0.43, 0.14, -0.15, 2.72, 0.38, 0.75, -0.47, -1.48, 0.79, -1.0, -0.49, 0.06, 0.3, 0.63, -0.78, -1.76, -0.71, 1.01, 1.0, 0.04, -1.23, 0.68, -0.5, -0.64, 0.37, -0.88, -0.38, 0.03, -1.2, 3.08, -1.52, 0.3, -1.13, 0.88, 0.37, 0.55, 0.19, -0.29, 1.33, -1.15, -1.78, -1.13, 0.1, -1.13, 0.49, -0.11, 0.22, 1.1, 0.46, 1.56, -0.14, -0.58, 0.58, -0.96, 1.71, -1.83, -0.73, -0.0, -0.1, 0.27, -0.36, 1.71, -0.4, -0.01, -0.16, 0.14, -0.43, -0.51, -0.35, -0.15, 1.03, 0.45, -0.49, -1.48, -0.92, -0.18, -0.16, 1.18, 2.35, -0.35, 0.51, 0.24, -0.07, 0.21, -1.28, 1.2, -1.48, -0.95, 0.27, 0.67, 1.07, 0.22, 0.97, -0.69, 0.93, -0.48, 1.33, 0.03, 0.33, -1.05, 0.41, -0.24, -0.04, 0.18, 1.38, -0.04, -0.69, 0.26, 0.83, -0.46], "report": "Means over 126 cells, each ± its standard error. Learned potentials melted, quenched and relaxed them, and r²SCAN relaxed their middles further.\nLeft out: 2 because the gap was under 0.2 eV.\nThreshold shift from the blank: −0.01 ± 0.08 V. Single cells scatter by 0.93 V, with quartiles of −0.50, +0.04 and +0.46 V.\nThat is a dipole of −0.00 ± 0.03 D for each added cation, counted positive where the hafnia's side is positive.\nFrom the stack with no layer, the shift would be +0.25 ± 0.09 V. The check against measurements didn't settle which zero is better. The two zeros give opposite signs here.\nFormal ionic charges on the same atoms, with no electronic screening, would give +0.50 ± 0.31 V from the blank.\nIn 4 of the cells, HSE06 at fixed atoms moves the shift by +0.01 ± 0.01 V. That isn't included.\nNo measured shift was compared for B.\nNo measured shift was compared for Zr.\nB: effective coordination number 3.0, with B–O bonds of 1.38 Å. Of its oxygens, 25% also bind Si and 58% Hf. Its depths have a standard deviation of 1.9 Å.\nZr: effective coordination number 4.8, with Zr–O bonds of 2.05 Å. Of its oxygens, 27% also bind Si and 58% Hf. Its depths have a standard deviation of 1.8 Å.\nAgainst the stack with no layer, Si–O–Si bridges change by −0.5 ± 0.2 a cell, and oxygens on just one Si by +1.0 ± 0.4. Against the blank, whose HfO₂ itself opens about two bridges, they change by +1.6 ± 0.2 and −3.1 ± 0.4.\nThickness added to the stack with no layer: +2.34 ± 0.02 Å. The melt was held 2.21 Å taller, by an assumed 30.5 Å³ for each added cation with its oxygen, so this thickness mostly repeats an input.\nGap of the whole slab: 5.06 ± 0.06 eV, against 5.09 in the blank. It is r²SCAN's mean of 3.93 eV, plus the 1.13 eV that HSE06 adds in 4 of the cells.\nIn r²SCAN the highest filled state lies 95% on O, with 26% in the two unmelted outer layers. In r²SCAN the lowest empty state lies 45% on Hf, 41% on O, 11% on Zr, with 58% in the two unmelted outer layers. A state's shares are as our DFT code divides it among the atoms, and another division would give other shares.\nEnergy to take in a cation from B₂O₃ (space group 152, relaxed in r²SCAN in VASP) and ZrO₂ (space group 14, relaxed in r²SCAN in VASP): +0.16 ± 0.03 eV. It includes what the fast quench leaves in the glass.\nr²SCAN's root mean square force on the melted atoms was 0.19 eV/Å before it relaxed them. The largest force left in a cell has a median of 0.10 eV/Å, and is at most 1.87.", "run_times": ["melt and quench of 2 cells with the learned potential PET-MAD, 64 runs (165 atoms): 2,003 to 8,393 s each on 4 vCPUs (AMD EPYC, Intel Xeon).", "r²SCAN relaxation in our DFT code, 128 runs (165 atoms): 113 to 844 s each on 16 vCPUs (AMD EPYC, Intel Xeon).", "HSE06 single point in our DFT code, 4 runs (165 atoms): 447 to 680 s each on 16 vCPUs (AMD EPYC, Intel Xeon)."]}